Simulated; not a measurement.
{"formula": "MgSnF6", "space_group": "R-3", "property": "phonon spectrum", "method": {"name": "harmonic phonons by finite displacements in r²SCAN", "program": "The DFT code for the forces and phonopy 4.13 for the interpolation, with our own scripts for the force constants and sums", "known_error": "In our tests of r²SCAN on insulators without moments, the highest optical frequency at Γ, without any longitudinal shift, was typically 1.3% from the measured one (91 crystals) and the entropy at 298 K 1.2% (62), with nine in ten within about 6 and 4%, but one soft polar mode was 30% too low."}, "notes": ["The force constants are from frozen waves at 4 distinct wavevectors, on a superlattice that is at least 10 Å across.", "The LO–TO splitting is from Born charges and ε∞ found by perturbation theory with r²SCAN.", "The optical frequencies at Γ are without the shift of the longitudinal modes.", "The sums over the modes are given whether or not the crystal survives to each temperature, and leave out anharmonicity and thermal expansion.", "An instability between the calculated wavevectors could be missed, as could a weak one to a uniform strain.", "The Debye temperature is that of a Debye spectrum with the same mean frequency, and can lie far from the usual one, which rests on the sound waves.", "The dispersion's lines are in the reciprocal axes of the conventional cell, and run from Γ up to the wave that doubles the primitive cell. A point with * is interpolated, which is least sure for the lowest branches, and can make a real mode imaginary. At ζ = 0 the longitudinal modes have their shift for that direction.", "Wavevectors q are in the reciprocal axes of the conventional cell.", "The values leave out spin–orbit coupling.", "The remaining notes are on the crystal's structure and ground state.", "The gap of a halide in r²SCAN is typically 25 to 35% too narrow, by our tests."], "caution": "The crystal's structure or ground state is in some doubt; see the notes after the results.", "values": {"has_imaginary_modes": false, "highest_frequency_cm-1": 667, "optical_frequencies_at_gamma_cm-1": [112, 112, 163, 163, 185, 199, 213, 221, 221, 267, 283, 283, 374, 374, 382, 487, 487, 580, 583, 583, 627], "highest_longitudinal_frequency_at_gamma_cm-1": 667, "frequencies_at_zone_boundary_cm-1": {"q = (0, 1/2, 1)": [65, 67, 103, 121, 153, 165, 166, 179, 188, 210, 220, 234, 241, 249, 289, 392, 397, 433, 488, 570, 580, 582, 586, 614], "q = (1/2, 0, 1/2)": [88, 100, 102, 128, 134, 136, 156, 199, 215, 230, 233, 242, 258, 272, 307, 349, 359, 399, 516, 520, 561, 562, 641, 643], "q = (0, 0, 3/2)": [98, 98, 115, 115, 128, 160, 182, 182, 221, 230, 230, 236, 268, 268, 286, 357, 357, 394, 518, 518, 561, 561, 646, 650]}, "dispersion_cm-1": {"(ζ, 0, 0)": {"ζ = 0": [0, 0, 0, 112, 112, 163, 167, 185, 199, 213, 221, 262, 267, 283, 283, 374, 382, 412, 487, 487, 580, 583, 627, 662], "ζ = 3/8*": [72, 77, 102, 118, 131, 149, 164, 181, 213, 227, 228, 247, 256, 268, 293, 365, 371, 407, 502, 518, 567, 575, 633, 643], "ζ = 3/4*": [63, 95, 111, 124, 128, 161, 166, 193, 210, 214, 232, 233, 266, 269, 288, 356, 386, 402, 509, 519, 562, 581, 631, 639], "ζ = 9/8*": [73, 81, 108, 119, 125, 163, 177, 182, 208, 223, 227, 244, 266, 276, 277, 365, 374, 398, 501, 521, 567, 574, 635, 649], "ζ = 3/2": [65, 67, 103, 121, 153, 165, 166, 179, 188, 210, 220, 234, 241, 249, 289, 392, 397, 433, 488, 570, 580, 582, 586, 614]}, "(ζ, ζ, 0)": {"ζ = 0": [0, 0, 0, 112, 112, 163, 167, 185, 199, 213, 221, 262, 267, 283, 283, 374, 382, 412, 487, 487, 580, 583, 627, 662], "ζ = 1/6*": [47, 76, 79, 116, 122, 156, 166, 186, 206, 214, 232, 255, 260, 272, 293, 359, 380, 408, 497, 508, 568, 582, 631, 649], "ζ = 1/4*": [69, 95, 107, 123, 130, 142, 168, 182, 199, 223, 242, 247, 256, 267, 287, 354, 386, 408, 509, 517, 562, 582, 630, 636], "ζ = 1/3*": [86, 95, 104, 122, 136, 149, 169, 178, 194, 226, 232, 235, 256, 269, 275, 366, 394, 414, 509, 527, 568, 583, 618, 627], "ζ = 1/2": [65, 67, 103, 121, 153, 165, 166, 179, 188, 210, 220, 234, 241, 249, 289, 392, 397, 433, 488, 570, 580, 582, 586, 614]}, "(0, 0, ζ)": {"ζ = 0": [0, 0, 0, 112, 112, 163, 163, 185, 200, 221, 221, 267, 276, 283, 283, 374, 374, 403, 487, 487, 583, 583, 627, 667], "ζ = 3/8*": [32, 32, 43, 114, 114, 165, 165, 183, 201, 223, 223, 265, 278, 281, 281, 372, 372, 401, 491, 491, 580, 580, 629, 666], "ζ = 3/4*": [62, 62, 83, 119, 119, 170, 170, 177, 205, 227, 227, 257, 276, 276, 281, 365, 365, 398, 501, 501, 574, 574, 634, 661], "ζ = 9/8*": [86, 86, 114, 119, 119, 167, 178, 178, 213, 229, 229, 245, 270, 270, 285, 360, 360, 395, 513, 513, 566, 566, 640, 655], "ζ = 3/2": [98, 98, 115, 115, 128, 160, 182, 182, 221, 230, 230, 236, 268, 268, 286, 357, 357, 394, 518, 518, 561, 561, 646, 650]}}, "density_of_states": {"bin_width_cm-1": 40, "percent_of_modes": [0, 4, 10, 10, 10, 13, 11, 4, 1, 8, 4, 0, 5, 3, 9, 7, 1]}, "mean_frequency_cm-1": 305, "mean_frequency_by_element_cm-1": {"Mg": 343, "Sn": 225, "F": 312}, "debye_temperature_of_the_mean_frequency_K": 584, "widest_gap_cm-1": 54, "branch_groups": [{"branches": 15, "range_cm-1": [0, 307], "kinetic_energy_percent": {"F": 79, "Sn": 15}}, {"branches": 3, "range_cm-1": [349, 433], "kinetic_energy_percent": {"Mg": 68, "F": 25}}, {"branches": 6, "range_cm-1": [487, 667], "kinetic_energy_percent": {"F": 90}}], "zero_point_energy_meV_per_atom": 56.7, "vibrational_free_energy_meV_per_atom": {"50 K": 56, "100 K": 54, "200 K": 43, "298 K": 24, "600 K": -74, "1000 K": -261}, "vibrational_entropy_J_per_K_mol_atoms": {"50 K": 1.6, "100 K": 6.1, "200 K": 15.3, "298 K": 22.8, "600 K": 38.3, "1000 K": 50.6}, "isochoric_heat_capacity_J_per_K_mol_atoms": {"50 K": 3.7, "100 K": 9.7, "200 K": 16.9, "298 K": 20.3, "600 K": 23.6, "1000 K": 24.4}, "isochoric_specific_heat_at_298_K_J_per_g_K": 0.632, "mean_on_site_force_constant_N_per_m": {"Mg": 187, "Sn": 584, "F": 146}, "rms_displacement_along_one_axis_at_298_K_Å": {"Mg": 0.088, "Sn": 0.079, "F": 0.116}, "rms_displacement_along_one_axis_at_0_K_Å": {"Mg": 0.051, "Sn": 0.034, "F": 0.065}, "rms_displacement_by_axis_at_298_K_Å": {"Mg": {"c": 0.085, "perpendicular to c": 0.09}, "Sn": {"c": 0.076, "perpendicular to c": 0.081}, "F": {"c": 0.118, "perpendicular to c": 0.115}}}, "structure": {"cell": {"a": 5.194, "c": 13.744}, "sites": [["Mg", "3a", 0, 0, 0], ["Sn", "3b", 0, 0, 0.5], ["F", "18f", -0.0006, 0.3875, 0.7503]], "relaxed_in": "r²SCAN", "starting_structure": "a calculated one from the Materials Project"}, "ground_state": {"method": "r²SCAN", "program": "dft", "energy_above_hull_meV_per_atom": 0, "magnetic_order": "none"}, "notes_on_the_results": {"notes": ["The zone's boundary is listed only where a wave doubles the cell. The softest mode there has 53% of its kinetic energy on Sn and 37% on F. F moves furthest.", "The remaining notes are on the crystal's structure and ground state.", "Learned potentials relaxed some other structures of this formula and put them higher, and DFT didn't calculate them, so one may still be lower."]}, "run_times": {"this_property": ["r²SCAN single point, 43 runs: from 8 s (8 atoms, 128 k-points) to 24 s (16 atoms, 64 k-points) on 4 vCPUs (AMD EPYC), summing to 12 min.", "r²SCAN DFPT permittivity and Born charges with their ground state (8 atoms, 98 k-points, further k-points of its own for the field's response): 6 s on 16 vCPUs (AMD EPYC).", "phonopy, phonon spectrum and thermal properties from given force constants (8 atoms): 5 s on 4 vCPUs (AMD EPYC).", "phonopy, phonon density of states from given force constants (8 atoms): 3 s on 4 vCPUs (AMD EPYC).", "phonopy, phonon dispersion from given force constants (8 atoms): 2 s on 4 vCPUs (AMD EPYC).", "Together these used 52 vCPU-minutes."]}}